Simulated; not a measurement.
{"series": "A molecule parts over two of the surface's atoms (the etchant: HF; the surface: hydroxylated monoclinic ZrO₂(-111), with 4.5 bridging OH per nm²; the atoms to which its halves are drawn: Zr and OH)", "what_changes": "the proton's relay", "about": "These values are gathered from the members' own records, and the series may have further members that aren't given here. A pair of members is compared in the methods that have both. The methods disagree on it if two put it in opposite orders, each by more than any stated margin, and it's otherwise too close to tell if one is within that margin. Signs are counted likewise. A percentage is null where the mean size is within the margin. Agreement between methods doesn't show that they're right.", "quantities": [{"quantity": "the adsorption energy, in eV", "methods_and_checks": ["Plane-wave PAW DFT on slabs in the DFT code, with no zero-point terms. A learned potential proposed the structures, r²SCAN+rVV10 converged them, and any other method is a single point on those. This sort of step hasn't been checked against measurements. Where 17 saddles from the same search were set against experiments, mostly for small molecules on silicon and metals, r²SCAN+rVV10's energy from the gas was off by 0.38 eV on average (70% of their mean size), and too low in 16. RPBE has no dispersion term, so can put a state that dispersion binds, as it does a large adsorbed molecule, far too high. The methods' agreement is therefore also counted without it."], "members": [{"member": "HF", "note": "Its own record lists a doubt.", "HSE06-D3(BJ)": -1.72, "rev-vdW-DF2": -1.71, "RPBE": -0.77, "ωB97M-V": -1.81}, {"member": "H₂O", "note": "Its own record lists a doubt.", "HSE06-D3(BJ)": -2.07, "rev-vdW-DF2": -1.95, "RPBE": -1.04, "ωB97M-V": -2.07}, {"member": "NH₃", "note": "Its own record lists a doubt.", "HSE06-D3(BJ)": -1.98, "rev-vdW-DF2": -1.79, "RPBE": -1.09, "ωB97M-V": -1.85}, {"member": "none", "note": "Its own record lists a doubt.", "r²SCAN+rVV10": -0.98, "HSE06-D3(BJ)": -0.85, "rev-vdW-DF2": -0.85, "RPBE": -0.38, "ωB97M-V": -0.9}]}, {"quantity": "the reaction energy, in eV", "methods_and_checks": ["Plane-wave PAW DFT on slabs in the DFT code, with no zero-point terms. A learned potential proposed the structures, r²SCAN+rVV10 converged them, and any other method is a single point on those. This sort of step hasn't been checked against measurements. Where 17 saddles from the same search were set against experiments, mostly for small molecules on silicon and metals, r²SCAN+rVV10's energy from the gas was off by 0.38 eV on average (70% of their mean size), and too low in 16. RPBE has no dispersion term, so can put a state that dispersion binds, as it does a large adsorbed molecule, far too high. The methods' agreement is therefore also counted without it. A relay comes back unchanged, so it can't change this energy. Any differences here only show which forms of the surface and the product each case's search found."], "members": [{"member": "HF", "note": "Its own record lists a doubt.", "r²SCAN+rVV10": -0.51, "HSE06-D3(BJ)": -0.53, "rev-vdW-DF2": -0.51, "RPBE": -0.7, "ωB97M-V": -0.47}, {"member": "H₂O", "note": "Its own record lists a doubt.", "r²SCAN+rVV10": -0.51, "HSE06-D3(BJ)": -0.53, "rev-vdW-DF2": -0.51, "RPBE": -0.7, "ωB97M-V": -0.47}, {"member": "NH₃", "note": "Its own record lists a doubt.", "r²SCAN+rVV10": -0.51, "HSE06-D3(BJ)": -0.53, "rev-vdW-DF2": -0.51, "RPBE": -0.7, "ωB97M-V": -0.47}, {"member": "none", "note": "Its own record lists a doubt.", "r²SCAN+rVV10": -0.51, "HSE06-D3(BJ)": -0.53, "rev-vdW-DF2": -0.51, "RPBE": -0.7, "ωB97M-V": -0.47}], "agreement": {"margin": 0.03, "all methods but RPBE": {"on_each_member's_sign": {"agree": 4, "disagree": 0}, "on_each_pair's_order": {"agree": 0, "disagree": 0, "too_close_to_tell": 6}}, "all methods": {"on_each_member's_sign": {"agree": 4, "disagree": 0}, "on_each_pair's_order": {"agree": 0, "disagree": 0, "too_close_to_tell": 6}}, "HSE06-D3(BJ) against r²SCAN+rVV10": {"on_each_member's_sign": {"agree": 4, "disagree": 0}, "on_each_pair's_order": {"agree": 0, "disagree": 0, "too_close_to_tell": 6}, "mean_difference": -0.02, "mean_absolute_difference_as_percent_of_the_mean_size": 3.9, "mean_absolute_difference_in_changes_between_members_as_percent_of_their_mean_size": null}, "rev-vdW-DF2 against r²SCAN+rVV10": {"on_each_member's_sign": {"agree": 4, "disagree": 0}, "on_each_pair's_order": {"agree": 0, "disagree": 0, "too_close_to_tell": 6}, "mean_difference": 0.0, "mean_absolute_difference_as_percent_of_the_mean_size": 0.0, "mean_absolute_difference_in_changes_between_members_as_percent_of_their_mean_size": null}, "ωB97M-V against r²SCAN+rVV10": {"on_each_member's_sign": {"agree": 4, "disagree": 0}, "on_each_pair's_order": {"agree": 0, "disagree": 0, "too_close_to_tell": 6}, "mean_difference": 0.04, "mean_absolute_difference_as_percent_of_the_mean_size": 7.8, "mean_absolute_difference_in_changes_between_members_as_percent_of_their_mean_size": null}, "RPBE against r²SCAN+rVV10": {"on_each_member's_sign": {"agree": 4, "disagree": 0}, "on_each_pair's_order": {"agree": 0, "disagree": 0, "too_close_to_tell": 6}, "mean_difference": -0.19, "mean_absolute_difference_as_percent_of_the_mean_size": 37.3, "mean_absolute_difference_in_changes_between_members_as_percent_of_their_mean_size": null}}}]}